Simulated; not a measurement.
{"formula": "NaSr2CrF8", "space_group": "P2_1/c", "property": "relaxed structure and formation energy", "method": {"name": "r²SCAN+U (U = 1 eV on Cr)", "program": "dft", "known_error": "On oxides and halides with a U in our tests, it missed measured formation enthalpies by 0.03 eV per atom and volumes by 1% on average. Its competing phases and elements may have used any of our builds. Put on one zero, their energies agreed within 0.13 meV per atom in nine of ten, but about one magnetic run in fifty ended in another state."}, "notes": ["A learned potential took the relaxation's first steps, and DFT finished it. No distortion of lower symmetry was looked for, except any that an order of spins or orbitals brings, so the crystal may be unstable against one.", "The hull is built from a list of measured and predicted phases of these elements, in the same method. Most of those were relaxed by a learned potential and then loosely by DFT, which in a few left the potential's cell as it was.", "The energies of the metals with a U, and of O₂, F₂ and Cl₂, each have a shift that is fitted to measured formation enthalpies.", "In our tests on fluorides of Cr and Co, the method favoured the metal's higher valence by about 0.2 eV per metal atom, which bears on the energy above the hull.", "A label such as Sr1 counts that element's sites, in the structure's order.", "The formation energy is relative to bcc Na, fcc Sr (ferromagnetic in r²SCAN, unlike the real metal; the moments lower that metal by about 8 meV per Sr atom), Cr's fitted energy and F₂'s fitted energy.", "Our list of phases has no other structure of this formula, so none was compared.", "In our tests on five chlorides and bromides, the gap in r²SCAN with a U was up to 1.5 eV too narrow. We have tested no fluoride, whose gap may be several eV too narrow.", "r²SCAN+U can choose the wrong magnetic order, or give one to a crystal that really has none."], "caution": "Some of these results are doubtful; see the notes after them.", "values": {"formation_energy_eV_per_atom": -3.676, "energy_above_hull_meV_per_atom": 0, "band_gap_eV": 4.18, "gap_is_direct": true, "least_direct_gap_eV": 4.18, "density_g_per_cm3": 4.03, "volume_Å3_per_atom": 13.82, "magnetic_order": "ferromagnetic", "kind_of_order_is_decided_in_this_method": false, "net_moment_μB_per_formula_unit": 3.0, "dimensions_of_bonding": 3, "is_polar": false, "nearest_neighbours_Å": {"Cr–F": 1.89, "Na–F": 2.22, "Sr–F": 2.4}, "neighbours": {"Na": "8 F (6 at 2.22 to 2.46 and 2 at 3.06 to 3.13 Å) [1 more F at 3.56 Å]", "Sr1": "8 F at 2.44 to 2.69 Å [2 more F at 3.33 Å]", "Sr2": "9 F at 2.40 to 2.76 Å", "Cr": "6 F at 1.89 to 1.95 Å [CrF₆ octahedron, angles 86 to 95°]", "F1": "1 Cr at 1.91 Å, 2 Na at 2.36 and 2.46 Å and 1 Sr at 2.58 Å", "F2 and F4": "1 Na at 2.23 to 2.32 Å and 3 Sr at 2.42 to 2.51 Å", "F3": "1 Cr at 1.93 Å, 1 Na at 2.40 Å and 2 Sr at 2.60 and 2.63 Å", "F5": "1 Cr at 1.91 Å, 2 Sr at 2.44 and 2.56 Å and 1 Na at 3.06 Å", "F6": "1 Cr at 1.89 Å, 1 Na at 2.22 Å and 1 Sr at 2.40 Å", "F7": "1 Cr at 1.89 Å and 2 Sr at 2.46 and 2.68 Å", "F8": "1 Cr at 1.95 Å and 3 Sr (1 at 2.62, 1 at 2.69 and 1 at 2.76 Å)"}, "shortest_distances_of_other_pairs_Å": {"Na–Cr": 3.27, "Sr–Cr": 3.36, "Na–Sr": 3.5, "Sr–Sr": 3.77, "Na–Na": 3.88}, "lowest_mixture_of_other_formulas": [{"formula": "NaSrCrF6", "space_group": "P2_1/c", "share_of_atoms": 0.75, "formation_energy_eV_per_atom": -3.476, "structure_is_from": "the Materials Project"}, {"formula": "SrF2", "space_group": "Fm-3m", "share_of_atoms": 0.25, "formation_energy_eV_per_atom": -4.254, "structure_is_from": "the Materials Project"}], "energy_above_that_mixture_meV_per_atom": -6}, "measured": ["Measured at an unlisted temperature: a = 7.739 Å, b = 6.276 Å, c = 14.827 Å and β = 112.03° (Journal of Solid State Chemistry, 1990; COD 1000289). The relaxed volume is 0.7% smaller. In the measured cell, the relaxed fractional coordinates put every atom within 0.07 Å of its measured place.", "Measured: volume 13.91 Å³/atom (diffraction)."], "structure": {"cell": {"a": 7.721, "b": 6.271, "c": 14.796, "beta": 112.21}, "sites": [["Na", "4e", 0.1392, 0.168, 0.4403], ["Sr", "4e", 0.0983, 0.2197, 0.1977], ["Sr", "4e", 0.4158, 0.6517, 0.356], ["Cr", "4e", 0.3059, 0.7195, 0.0975], ["F", "4e", 0.0807, 0.6951, 0.9844], ["F", "4e", 0.1449, 0.0582, 0.8449], ["F", "4e", 0.1735, 0.6224, 0.1778], ["F", "4e", 0.1861, 0.5578, 0.8271], ["F", "4e", 0.2529, 0.0134, 0.1098], ["F", "4e", 0.3547, 0.0709, 0.5828], ["F", "4e", 0.4534, 0.6874, 0.5282], ["F", "4e", 0.4719, 0.2375, 0.784]], "relaxed_in": "r²SCAN+U (U = 1 eV on Cr)", "before_relaxation": {"source": "a measured one from the Crystallography Open Database", "space_group": "P2_1/c", "cell": {"a": 7.739, "b": 6.276, "c": 14.827, "beta": 112.03}, "sites": [["Na", "4e", 0.1447, 0.1766, 0.4415], ["Sr", "4e", 0.099, 0.2235, 0.1968], ["Sr", "4e", 0.4147, 0.6578, 0.3558], ["Cr", "4e", 0.3063, 0.7216, 0.0971], ["F", "4e", 0.0824, 0.6986, 0.9848], ["F", "4e", 0.1454, 0.0527, 0.844], ["F", "4e", 0.1746, 0.6263, 0.1771], ["F", "4e", 0.1853, 0.554, 0.8264], ["F", "4e", 0.2544, 0.0147, 0.1102], ["F", "4e", 0.3542, 0.0681, 0.5838], ["F", "4e", 0.4531, 0.688, 0.528], ["F", "4e", 0.4734, 0.2358, 0.7851]]}}, "notes_on_the_results": {"notes": ["The lowest orders that were compared lie within 1 meV per magnetic atom of each other, so in this method the crystal would order only below about 10 K, if at all, unless other pairs of spins couple more strongly.", "Through its 8 F, Na shares faces with 2 Sr, edges with 1 Na, 3 Sr and 2 Cr, and corners with 3 Sr and 2 Cr. Through its 8 F, Sr1 shares faces with 1 Na and 1 Sr, edges with 2 Na and 4 Sr, and corners with 1 Na, 1 Sr and 4 Cr. Through its 9 F, Sr2 shares faces with 1 Na, 1 Sr and 1 Cr, edges with 1 Na, 3 Sr and 1 Cr, and corners with 2 Na, 3 Sr and 2 Cr. Through its 6 F, Cr shares a face with 1 Sr, edges with 2 Na and 1 Sr, and corners with 2 Na and 6 Sr.", "The relaxed crystal is itself among the listed phases, one from the Materials Project, and the Materials Project or the COD lists a sample in its space group.", "The magnetic order is undecided, since the lowest states are too close to rank with confidence.", "The gap depends on the order: in r²SCAN+U and on the same k-points, another state, with opposed spins and no net moment, has a gap that is 0.07 eV wider.", "Occupations of the d shells' natural orbitals, out of 1 for each spin, with U = 1 eV on Cr: Cr, majority 0.98 × 2, 0.97, 0.24 × 2 and minority 0.20, 0.19, 0.09 × 3.", "The band gap is direct, at the zone-boundary point k = (0.5, 0, 0). Both edges of the gap belong to the majority spin. The valence bands are as high at Γ, to within 0.01 eV. Here k is in the reciprocal axes of the conventional cell."]}, "run_times": {"relaxation_and_ground_state": ["The learned potential PET-OMat, first guess at the structure, which DFT may not use (48 atoms): 11 s on 4 vCPUs (AMD EPYC).", "r²SCAN+U single point, 20 runs: from 16 s (48 atoms, 18 k-points, spin-polarised, light settings) to 2.0 min (48 atoms, 60 k-points, spin-polarised) on 16 vCPUs (AMD EPYC), summing to 12 min.", "r²SCAN+U relaxation (48 atoms, 18 k-points, spin-polarised, 6 steps): 35 s on 16 vCPUs (AMD EPYC).", "r²SCAN+U single point with band energies, 2 runs (48 atoms, 60 k-points, spin-polarised): 82 s (bands at 29 k-points) and 2.0 min (bands at 89 k-points) on 16 vCPUs (AMD EPYC).", "Together these used 4.2 vCPU-hours."]}}